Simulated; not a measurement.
{"title": "Diffusion of Pt through ZrB₂, by Zr vacancies", "series": ["Guests in ZrB₂, on the Zr site", "Pt in conducting borides, oxides and phosphides, on a metal's site"], "method": "Plane-wave PAW DFT in our DFT code, in a neutral periodic cell of the ideal crystal, of fixed size, at 0 K, with no zero-point energy or spin–orbit coupling. The learned potential PET-OMat-S 1.0 proposed starting structures, and gives none of the values. r²SCAN relaxed them with quicker settings: a 2×2×2 k-mesh, a smearing of 0.2 eV, coarser grids, larger cores for a host's late metals, and plane waves that fade out around 390 eV. r²SCAN's energies are single points at those structures, on a 5×5×5 mesh (interpolated from a coarser one) with that cutoff at 570 eV and a search for lower electronic and magnetic states, and are extrapolated from a smearing of 0.1 eV to none. PBEsol, RPBE and optB86b-vdW gave single points on the coarse mesh, with spin only where r²SCAN has moments and with those structures stretched to each one's own lattice, and take r²SCAN's correction for the mesh.", "search": "The potential found 14 forms and tried 100 paths between them. r²SCAN then made 24 relaxations, screened the saddles that could matter by single points, and made 12 climbing-image elastic bands, from bent starts. No saddle's vibrations were calculated. The search allows one vacancy, within 5.8 Å of the guest, and at most one host atom on a wrong site, so it leaves out clusters of vacancies. This is diffusion through the perfect lattice, while in a real film grain boundaries are often much faster.", "definitions": "The migration barrier is the highest saddle of the lowest path found on which the guest can travel without end, over the defect's lowest form. The pair has to travel as a whole, so the vacancy must also get round the guest, or leave it and come back. A binding energy is positive where the two attract. The activation energies are the highest saddle over the lone guest on its site, with and without the cost of making the vacancy, and hold at low temperature while few guests are paired. But where a vacancy costs less than the binding energy, most guests on these sites are paired in equilibrium, so the one with equilibrium vacancies counts from the pair, and equals the migration barrier. Clusters aren't allowed for. A guest that prefers another sort of site has to pay that difference too. A removed host atom goes to a reservoir at either of two limits. Each is where the host meets that pure element (hexagonal close-packed Zr; α-rhombohedral B) or, if that comes first, where the other element's vacancies cost nothing. Each method has its own limits, which are named as in r²SCAN. These are outer bounds, which ignore antisites, the host's other compounds and any that the guest would form. A relaxation volume is by how much the defect would swell the crystal at a fixed shape (which the bulk modulus also assumes), and directions are on the conventional cell's three axes.", "known_errors": "Against measurements, the main method's activation energies with equilibrium vacancies, taken at a pure element's chemical potential or midway between the two and not at these records' narrower limits, were 51% off on average (2.25 eV, and at worst 101% too high, for Mo in MoSi₂) for 10 cases in TiC, ZrC, NbC, NiAl, MoSi₂, TiSi₂, CoSi₂ and TiN, and 9 were too high. That misses our mark for the values. The other functionals erred alike. The cell's size and the search's limits explain a part. The rest, which wasn't tested, is probably that real samples are off stoichiometry, and diffuse by clusters of defects or along boundaries. So diffusion in a real film may be many decades faster. The barrier wasn't checked apart from the other terms. In tests, a final mesh 1.6 times as dense moved 9 barriers by 0.01 eV on average (0.4% of their size, and 0.03 eV at most), and 21 vacancies' formation energies by 0.03 eV on average (1.4% of their size, and 0.13 eV at most). Cells of twice the size moved 14 barriers by 0.09 eV on average (3.0% of their size, and 0.39 eV at most), and 12 vacancies' formation energies by 0.07 eV on average (2.3% of their size, and 0.29 eV at most). VASP in our DFT code's place moved 7 barriers by 0.01 eV on average (0.3% of their size, and 0.02 eV at most), and 4 vacancies' formation energies by 0.01 eV on average (0.3% of their size, and 0.02 eV at most). The search can miss a lower path or form. Of 53 routes that a test searched again, twice as hard and with other potentials, 4 ended with a saddle or a resting form over 0.1 eV lower, and 2 with one that much higher, by up to 23% of the barrier. Binding energies are less sure in proportion. The denser mesh moved 7 of them by 0.03 eV on average (9% of their size, and 0.06 eV at most), and the larger cells moved 10 by 0.04 eV (10%, and 0.14 eV at most).", "doubts": ["Some of these results are doubtful; see the notes after them."], "host": {"name": "ZrB₂", "structure": "AlB₂ type", "space_group": "P6/mmm (191)", "r²SCAN lattice constants, Å": [3.168, 3.168, 3.551], "r²SCAN bulk modulus, GPa": 243, "supercell": "192 sites, at least 12.67 Å from their images", "formation energy, eV per atom": {"r²SCAN": -1.07, "PBEsol": -1.08, "RPBE": -1.0, "optB86b-vdW": -1.05}, "r²SCAN mean Bader charges, e": {"Zr": 1.65, "B": -0.83}, "r²SCAN chemical potentials, in eV from the pure elements'": {"Zr-rich": {"Zr": 0.0, "B": -1.6}, "B-rich": {"Zr": -3.2, "B": 0.0}}}, "values": {"migration barrier, eV": {"r²SCAN": 4.44, "PBEsol": 4.66, "RPBE": 4.39, "optB86b-vdW": 4.5}, "vacancy's formation energy, eV": {"against pure Zr": {"r²SCAN": 5.22, "PBEsol": 5.71, "RPBE": 5.01, "optB86b-vdW": 5.4}, "Zr-rich": {"r²SCAN": 5.22, "PBEsol": 5.71, "RPBE": 5.01, "optB86b-vdW": 5.4}, "B-rich": {"r²SCAN": 2.03, "PBEsol": 2.47, "RPBE": 2.02, "optB86b-vdW": 2.24}}, "activation energy with equilibrium vacancies, eV": {"Zr-rich": {"r²SCAN": 9.22, "PBEsol": 9.9, "RPBE": 8.93, "optB86b-vdW": 9.39}, "B-rich": {"r²SCAN": 6.02, "PBEsol": 6.66, "RPBE": 5.94, "optB86b-vdW": 6.23}}, "binding energy of the lowest pair, eV": {"r²SCAN": 0.45, "PBEsol": 0.47, "RPBE": 0.47, "optB86b-vdW": 0.5}, "activation energy at a fixed concentration of vacancies, eV": {"r²SCAN": 4.0, "PBEsol": 4.19, "RPBE": 3.92, "optB86b-vdW": 4.0}, "r²SCAN binding energy of a pair 5.49 Å apart, partly with the quicker settings, eV": -0.22, "the path's highest hop that moves the guest": {"in which": "the guest moves 1.8 Å", "its top over the lowest pair, eV": {"r²SCAN": 1.09, "PBEsol": 1.33, "RPBE": 1.11, "optB86b-vdW": 1.19}}, "directions": "That barrier is for travel within the (0 0 1) plane or any equivalent. No way in all three dimensions was established. A vacancy that goes further than 5.8 Å from the guest wasn't tried, and might open more directions at that barrier.", "agreement": "r²SCAN, PBEsol, RPBE and optB86b-vdW put the migration barrier from 4.39 to 4.66 eV, a spread of 6% of r²SCAN's value."}, "rates": {"about": "Each is log₁₀ of a rate in s⁻¹, as ν exp(−E/kT) with that functional's energy. ν is 4.9 THz, the frequency in a sine-shaped well of the limiting hop's r²SCAN height, length and mass. That leaves out the entropy and the number of equivalent hops, which can add two or more decades, and an error of 0.1 eV is 0.75 decades at 400 °C.", "one pair's passages over the highest saddle": {"100 °C": {"r²SCAN": -47.3, "PBEsol": -50.2, "RPBE": -46.6, "optB86b-vdW": -48.0}, "400 °C": {"r²SCAN": -20.6, "PBEsol": -22.2, "RPBE": -20.2, "optB86b-vdW": -21.0}, "800 °C": {"r²SCAN": -8.2, "PBEsol": -9.2, "RPBE": -7.9, "optB86b-vdW": -8.4}}}, "the lowest form, in r²SCAN": {"form": "The guest is on a site of Zr, 0.69 Å from its centre. Empty site: Zr (2.5 Å from the guest).", "guest's nearest atoms' distances, Å": {"B": [2.21, 2.21, 2.23, 2.23, 2.63, 2.63, 2.67, 2.67], "Zr": [2.84]}, "guest's Bader charge, e": -0.35, "guest's Bader volume, Å³": 18.3, "guest's moment, μB": 0.0, "relaxation volume, Å³": -3.5, "atoms around the guest (x y z from it, Å)": "B 1.23 -0.36 1.80; B 1.23 -0.36 -1.80; B -0.35 -1.27 -1.79; B -0.35 -1.27 1.79; B 1.20 1.48 1.81; B 1.20 1.48 -1.81; B -1.93 -0.33 1.81; B -1.93 -0.33 -1.81; Zr 2.79 0.54 0.00; Zr -1.90 -2.17 0.00; B -0.38 2.40 1.80; B -0.38 2.40 -1.80; B -1.94 1.50 1.80; B -1.94 1.50 -1.80; Zr 1.19 3.27 0.00"}, "the highest saddle, in r²SCAN": {"on a hop in which": "an atom of Zr moves 3.08 Å", "that atom's nearest atoms' distances, Å": {"B": [2.17, 2.17, 2.46, 2.46, 2.65, 2.66, 2.66, 2.66], "Pt": [2.73]}, "guest's nearest atoms' distances, Å": {"B": [2.23, 2.24, 2.41, 2.41, 2.41, 2.41, 2.88, 2.88, 2.88, 2.88], "Zr": [2.72, 2.72, 2.73]}, "guest's Bader charge, e": -0.67, "guest's Bader volume, Å³": 17.0, "guest's moment, μB": 0.0, "relaxation volume, Å³": 2.9, "atoms around the guest (x y z from it, Å)": "B -1.08 0.62 -1.85; B -1.08 0.62 1.86; B -1.02 -1.21 -1.81; B 0.54 1.49 -1.81; B -1.02 -1.21 1.82; B 0.54 1.49 1.82; Zr -2.70 -0.30 0.00; Zr -1.09 2.49 0.00; Zr 2.36 -1.36 0.00; B 0.61 -2.13 -1.84; B 2.15 0.54 -1.84; B 0.61 -2.13 1.84; B 2.15 0.54 1.84; Zr -0.94 -2.99 0.00; Zr 2.12 2.32 0.00; B 2.15 -1.24 -2.16; B 2.15 -1.24 2.16"}, "path": {"about": "Energies here are r²SCAN's with the quicker settings, over form A, which is the lowest with the final ones. These hops can be repeated without end, and each round advances the guest by 1.58 Å along [1 0 0] on average.", "forms": {"A": {"energy, eV": 0.0, "form": "The guest is on a site of Zr, 0.69 Å from its centre. Empty site: Zr (2.5 Å from the guest)."}}, "hops": [{"from": "A", "to": "A", "in which": "an atom of Zr moves 3.08 Å", "top, eV": 4.39}, {"from": "A", "to": "A", "in which": "the guest moves 1.8 Å", "top, eV": 1.09}]}, "notes_on_the_results": {"doubts": ["In r²SCAN the guest and a vacancy on the Zr sites still repel by 0.22 eV when 5.49 Å apart. If that comes from the cell's size, that site's solution, binding and activation energies are off by up to as much.", "A host atom's hop limits the path, and atoms can take wrong sites well under its top. Cycles with two host atoms on wrong sites weren't tried, so the barrier is an upper bound."]}, "run_times": ["r²SCAN relaxation of the perfect supercell, in our DFT code (192 atoms): 78 s on 16 vCPUs (AMD EPYC).", "r²SCAN single points at the full cutoff, on the fine mesh with a search for lower electronic states, and on the coarse mesh, in our DFT code, 6 runs (191 to 192 atoms): 40 to 58 s each on one H100.", "single points in PBEsol, RPBE, optB86b-vdW, in our DFT code, 4 runs (191 to 192 atoms): 13 to 26 s each on one H100.", "relaxations of a reference crystal or molecule in each functional, in our DFT code, 8 runs (1 to 36 atoms): 13 to 83 s each on 8 vCPUs (AMD EPYC, Intel Xeon).", "a search for forms and paths with the learned potential PET-OMat-S 1.0, which only proposes structures (191 atoms): 2,634 s on 8 vCPUs (AMD EPYC).", "a stretch of the search for the lowest path, which is many r²SCAN relaxations and elastic bands, in our DFT code (191 atoms): 467 s on one H100.", "a search for single sites' forms with the learned potential PET-OMat-S 1.0, which only proposes structures, 2 runs (191 to 192 atoms): 312 to 496 s each on 4 vCPUs (AMD EPYC, Intel Xeon).", "r²SCAN relaxations of one site, in our DFT code, 2 runs (191 to 192 atoms): 77 to 270 s each on 8 vCPUs (AMD EPYC)."]}